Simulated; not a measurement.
{"formula": "CsTlZnCl4", "space_group": "P2_1/m", "property": "spin–orbit splittings at the band edges", "method": {"name": "r²SCAN with spin–orbit coupling", "program": "dft", "known_error": "In our tests on 11 semiconductors with no atom heavier than tellurium, r²SCAN's split-off energies were typically 5% under the measured ones (in Carrier and Wei, arXiv:cond-mat/0403409), while its gaps are usually too narrow, and its spin splittings have had only one test against measurement (Sakano et al., arXiv:1205.3005)."}, "notes": ["The bands, and so the gap, were made self-consistent with spin–orbit coupling, with no atom moved.", "The crystal has an inversion, which with time reversal keeps every level twofold, so no band's spins are split.", "Coordinates of k are in the reciprocal axes of the conventional cell.", "The remaining notes are on the crystal's structure and ground state.", "Without spin–orbit coupling, the gap in r²SCAN+rVV10 of a halide of Tl or Pb is typically about 10% too narrow.", "With spin–orbit coupling a gap in r²SCAN+rVV10 is usually too narrow, so it needn't be nearer the real one than the gap without."], "values": {"r²SCAN_gap_without_the_coupling_eV": 4.25, "r²SCAN_gap_with_the_coupling_eV": 3.91, "valence_top_at": "zone-boundary point k = (0.5, 0, −0.5)", "conduction_bottom_at": "near k = (0.5, 0.29, −0.5)", "valence_spin_splitting_meV": 0, "valence_spin_splitting_coefficient_α_eV_Å": 0, "conduction_spin_splitting_meV": 0, "conduction_spin_splitting_coefficient_α_eV_Å": 0}, "structure": {"cell": {"a": 6.401, "b": 7.076, "c": 9.503, "beta": 105.54}, "sites": [["Cs", "2e", 0.2535, 0.25, 0.3994], ["Tl", "2e", 0.6647, 0.25, 0.9785], ["Zn", "2e", 0.1148, 0.25, 0.7825], ["Cl", "2e", 0.1707, 0.25, 0.0304], ["Cl", "2e", 0.7617, 0.25, 0.6628], ["Cl", "4f", 0.2785, -0.0097, 0.7252]], "relaxed_in": "r²SCAN+rVV10", "starting_structure": "a calculated one from the Alexandria database"}, "ground_state": {"method": "r²SCAN+rVV10", "program": "dft", "energy_above_hull_meV_per_atom": 0, "magnetic_order": "none"}, "notes_on_the_results": {"notes": ["Without the coupling, neither edge is a threefold level that lies clear of the other bands, so no split-off energy is given."]}, "run_times": {"this_property": ["r²SCAN single point, 2 runs (14 atoms): 15 s (24 k-points) and 32 s (90 k-points) on 4 vCPUs (Intel Xeon).", "r²SCAN single point with band energies, 2 runs (14 atoms, 24 k-points): 7 s (bands at 39 k-points) and 8 s (bands at 72 k-points) on 16 vCPUs (AMD EPYC).", "r²SCAN single point with band energies (14 atoms, 24 k-points, bands at 30 k-points): 28 s on 4 vCPUs (Intel Xeon).", "r²SCAN+SOC single point with band energies (14 atoms, 24 k-points, with a search for the band edges over many further k-points): 19 s on 16 vCPUs (AMD EPYC).", "Together these used 14 vCPU-minutes."]}}